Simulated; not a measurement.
{"series": "Responses to fields and strains: AlN with 2n Ca on cation sites and n Ta on cation sites, in a cell of 48 formula units, stress-free", "what_changes": "the number n", "about": "These values are gathered from the members' own records, and the series may have further members that aren't given here. A pair of members is compared in the methods that have both. The methods disagree on it if two put it in opposite orders, each by more than any stated margin, and it's otherwise too close to tell if one is within that margin. Signs are counted likewise. A percentage is null where the mean size is within the margin. Agreement between methods doesn't show that they're right.", "quantities": [{"quantity": "the wurtzite phase's static permittivity along c", "methods_and_checks": ["DFT, for one domain at 0 K, from structures that the learned potential PET-MAD proposed. Each functional has its own relaxations. Against measurements, the static permittivity of stress-free cells in r²SCAN+rVV10 had errors of −35 to +15% (9 values) in AlN and its alloys."], "members": [{"member": "n = 0 (Al48N48)", "r²SCAN+rVV10": 9.15, "r²SCAN": 9.17, "PBEsol": 9.79, "LDA": 9.53, "HSE06": 9.15}, {"member": "n = 1 (Al45Ca2TaN48)", "r²SCAN+rVV10": 9.81, "r²SCAN": 9.83, "PBEsol": 10.52, "LDA": 10.26, "HSE06": 9.79}, {"member": "n = 2 (Al42Ca4Ta2N48)", "r²SCAN+rVV10": 10.22, "r²SCAN": 10.24, "PBEsol": 10.97, "LDA": 10.73, "HSE06": 10.18}, {"member": "n = 4 (Al36Ca8Ta4N48)", "r²SCAN+rVV10": 11.1, "r²SCAN": 11.14, "PBEsol": 11.94, "LDA": 11.71, "HSE06": 11.07}, {"member": "n = 6 (Al30Ca12Ta6N48)", "r²SCAN+rVV10": 13.77, "r²SCAN": 13.44, "PBEsol": 14.62, "LDA": 14.81, "HSE06": 13.26}, {"member": "n = 8 (Al24Ca16Ta8N48)", "r²SCAN+rVV10": 13.16, "r²SCAN": 13.14, "PBEsol": 14.38, "LDA": 15.05, "HSE06": 13.0}], "agreement": {"margin": 0.05, "all methods": {"on_each_member's_sign": {"agree": 6, "disagree": 0}, "on_each_pair's_order": {"agree": 14, "disagree": 1}}, "r²SCAN against r²SCAN+rVV10": {"on_each_member's_sign": {"agree": 6, "disagree": 0}, "on_each_pair's_order": {"agree": 15, "disagree": 0}, "mean_difference": -0.0417, "mean_absolute_difference_as_percent_of_the_mean_size": 0.7, "mean_absolute_difference_in_changes_between_members_as_percent_of_their_mean_size": 5.8}, "PBEsol against r²SCAN+rVV10": {"on_each_member's_sign": {"agree": 6, "disagree": 0}, "on_each_pair's_order": {"agree": 15, "disagree": 0}, "mean_difference": 0.835, "mean_absolute_difference_as_percent_of_the_mean_size": 7.5, "mean_absolute_difference_in_changes_between_members_as_percent_of_their_mean_size": 10.0}, "LDA against r²SCAN+rVV10": {"on_each_member's_sign": {"agree": 6, "disagree": 0}, "on_each_pair's_order": {"agree": 14, "disagree": 1}, "mean_difference": 0.813, "mean_absolute_difference_as_percent_of_the_mean_size": 7.3, "mean_absolute_difference_in_changes_between_members_as_percent_of_their_mean_size": 27.7}, "HSE06 against r²SCAN+rVV10": {"on_each_member's_sign": {"agree": 6, "disagree": 0}, "on_each_pair's_order": {"agree": 15, "disagree": 0}, "mean_difference": -0.127, "mean_absolute_difference_as_percent_of_the_mean_size": 1.1, "mean_absolute_difference_in_changes_between_members_as_percent_of_their_mean_size": 8.8}}}, {"quantity": "the wurtzite phase's e33, in C/m²", "methods_and_checks": ["DFT, for one domain at 0 K, from structures that the learned potential PET-MAD proposed. Each functional has its own relaxations. Against measurements, the constants e of stress-free cells in r²SCAN+rVV10 had errors of −13 to +24% (14 values) in AlN and its alloys."], "members": [{"member": "n = 0 (Al48N48)", "r²SCAN+rVV10": 1.51, "r²SCAN": 1.46, "PBEsol": 1.59, "LDA": 1.64, "HSE06": 1.53}, {"member": "n = 1 (Al45Ca2TaN48)", "r²SCAN+rVV10": 1.6, "r²SCAN": 1.55, "PBEsol": 1.68, "LDA": 1.76, "HSE06": 1.62}, {"member": "n = 2 (Al42Ca4Ta2N48)", "r²SCAN+rVV10": 1.69, "r²SCAN": 1.63, "PBEsol": 1.77, "LDA": 1.86, "HSE06": 1.69}, {"member": "n = 4 (Al36Ca8Ta4N48)", "r²SCAN+rVV10": 1.65, "r²SCAN": 1.57, "PBEsol": 1.75, "LDA": 1.87, "HSE06": 1.61}, {"member": "n = 6 (Al30Ca12Ta6N48)", "r²SCAN+rVV10": 2.19, "r²SCAN": 1.97, "PBEsol": 2.25, "LDA": 2.35, "HSE06": 1.82}, {"member": "n = 8 (Al24Ca16Ta8N48)", "r²SCAN+rVV10": 2.1, "r²SCAN": 1.97, "PBEsol": 2.27, "LDA": 2.84, "HSE06": 1.97}], "agreement": {"margin": 0.015, "all methods": {"on_each_member's_sign": {"agree": 6, "disagree": 0}, "on_each_pair's_order": {"agree": 12, "disagree": 1, "too_close_to_tell": 2}}, "r²SCAN against r²SCAN+rVV10": {"on_each_member's_sign": {"agree": 6, "disagree": 0}, "on_each_pair's_order": {"agree": 14, "disagree": 0, "too_close_to_tell": 1}, "mean_difference": -0.0983, "mean_absolute_difference_as_percent_of_the_mean_size": 5.5, "mean_absolute_difference_in_changes_between_members_as_percent_of_their_mean_size": 22.5}, "PBEsol against r²SCAN+rVV10": {"on_each_member's_sign": {"agree": 6, "disagree": 0}, "on_each_pair's_order": {"agree": 14, "disagree": 1}, "mean_difference": 0.095, "mean_absolute_difference_as_percent_of_the_mean_size": 5.3, "mean_absolute_difference_in_changes_between_members_as_percent_of_their_mean_size": 12.3}, "LDA against r²SCAN+rVV10": {"on_each_member's_sign": {"agree": 6, "disagree": 0}, "on_each_pair's_order": {"agree": 13, "disagree": 1, "too_close_to_tell": 1}, "mean_difference": 0.263, "mean_absolute_difference_as_percent_of_the_mean_size": 14.7, "mean_absolute_difference_in_changes_between_members_as_percent_of_their_mean_size": 65.6}, "HSE06 against r²SCAN+rVV10": {"on_each_member's_sign": {"agree": 6, "disagree": 0}, "on_each_pair's_order": {"agree": 13, "disagree": 1, "too_close_to_tell": 1}, "mean_difference": -0.0833, "mean_absolute_difference_as_percent_of_the_mean_size": 5.4, "mean_absolute_difference_in_changes_between_members_as_percent_of_their_mean_size": 49.4}}}, {"quantity": "the wurtzite phase's d33 with its plane clamped, in pm/V", "methods_and_checks": ["DFT, for one domain at 0 K, from structures that the learned potential PET-MAD proposed. Each functional has its own relaxations. Against measurements, the constants d of stress-free cells in r²SCAN+rVV10 had errors of −22 to +28% (9 values) in AlN and its alloys."], "members": [{"member": "n = 0 (Al48N48)", "r²SCAN+rVV10": 3.92, "r²SCAN": 3.81, "PBEsol": 4.48, "LDA": 4.43, "HSE06": 4.02}, {"member": "n = 1 (Al45Ca2TaN48)", "r²SCAN+rVV10": 4.73, "r²SCAN": 4.58, "PBEsol": 5.41, "LDA": 5.41, "HSE06": 4.83}, {"member": "n = 2 (Al42Ca4Ta2N48)", "r²SCAN+rVV10": 5.59, "r²SCAN": 5.39, "PBEsol": 6.4, "LDA": 6.46, "HSE06": 5.67}, {"member": "n = 4 (Al36Ca8Ta4N48)", "r²SCAN+rVV10": 6.6, "r²SCAN": 6.28, "PBEsol": 7.65, "LDA": 7.88, "HSE06": 6.5}, {"member": "n = 6 (Al30Ca12Ta6N48)", "r²SCAN+rVV10": 15.67, "r²SCAN": 14.76, "PBEsol": 17.53, "LDA": 16.05, "HSE06": 14.1}, {"member": "n = 8 (Al24Ca16Ta8N48)", "note": "Its own record lists a doubt. The wurtzite phase's softest strain has a modulus of 40 GPa in r²SCAN+rVV10, 43 GPa in r²SCAN, 33 GPa in PBEsol, 19 GPa in LDA and 42 GPa in HSE06, so the constants d that involve it are uncertain.", "r²SCAN+rVV10": 15.38, "r²SCAN": 14.53, "PBEsol": 19.1, "LDA": 30.08, "HSE06": 15.1}], "agreement": {"margin": 0.05, "all methods": {"on_each_member's_sign": {"agree": 6, "disagree": 0}, "on_each_pair's_order": {"agree": 14, "disagree": 1}}, "r²SCAN against r²SCAN+rVV10": {"on_each_member's_sign": {"agree": 6, "disagree": 0}, "on_each_pair's_order": {"agree": 15, "disagree": 0}, "mean_difference": -0.423, "mean_absolute_difference_as_percent_of_the_mean_size": 4.9, "mean_absolute_difference_in_changes_between_members_as_percent_of_their_mean_size": 6.8}, "PBEsol against r²SCAN+rVV10": {"on_each_member's_sign": {"agree": 6, "disagree": 0}, "on_each_pair's_order": {"agree": 14, "disagree": 1}, "mean_difference": 1.45, "mean_absolute_difference_as_percent_of_the_mean_size": 16.7, "mean_absolute_difference_in_changes_between_members_as_percent_of_their_mean_size": 21.3}, "LDA against r²SCAN+rVV10": {"on_each_member's_sign": {"agree": 6, "disagree": 0}, "on_each_pair's_order": {"agree": 14, "disagree": 1}, "mean_difference": 3.07, "mean_absolute_difference_as_percent_of_the_mean_size": 35.5, "mean_absolute_difference_in_changes_between_members_as_percent_of_their_mean_size": 80.8}, "HSE06 against r²SCAN+rVV10": {"on_each_member's_sign": {"agree": 6, "disagree": 0}, "on_each_pair's_order": {"agree": 14, "disagree": 1}, "mean_difference": -0.278, "mean_absolute_difference_as_percent_of_the_mean_size": 4.3, "mean_absolute_difference_in_changes_between_members_as_percent_of_their_mean_size": 10.5}}}, {"quantity": "the wurtzite phase's thickness coupling kt², in %", "methods_and_checks": ["DFT, for one domain at 0 K, from structures that the learned potential PET-MAD proposed. Each functional has its own relaxations. Against measurements, the coupling of stress-free cells in r²SCAN+rVV10 had errors of −4 to +94% (7 values) in AlN and its alloys."], "members": [{"member": "n = 0 (Al48N48)", "r²SCAN+rVV10": 6.8, "r²SCAN": 6.4, "PBEsol": 7.6, "LDA": 7.9, "HSE06": 7.1}, {"member": "n = 1 (Al45Ca2TaN48)", "r²SCAN+rVV10": 8.0, "r²SCAN": 7.6, "PBEsol": 8.9, "LDA": 9.5, "HSE06": 8.3}, {"member": "n = 2 (Al42Ca4Ta2N48)", "r²SCAN+rVV10": 9.4, "r²SCAN": 8.8, "PBEsol": 10.4, "LDA": 11.2, "HSE06": 9.6}, {"member": "n = 4 (Al36Ca8Ta4N48)", "r²SCAN+rVV10": 10.0, "r²SCAN": 9.1, "PBEsol": 11.2, "LDA": 12.4, "HSE06": 9.6}, {"member": "n = 6 (Al30Ca12Ta6N48)", "r²SCAN+rVV10": 22.0, "r²SCAN": 19.7, "PBEsol": 23.4, "LDA": 22.4, "HSE06": 17.9}, {"member": "n = 8 (Al24Ca16Ta8N48)", "r²SCAN+rVV10": 21.7, "r²SCAN": 19.8, "PBEsol": 25.4, "LDA": 39.0, "HSE06": 20.5}], "agreement": {"margin": 0.15, "all methods": {"on_each_member's_sign": {"agree": 6, "disagree": 0}, "on_each_pair's_order": {"agree": 13, "disagree": 1, "too_close_to_tell": 1}}, "r²SCAN against r²SCAN+rVV10": {"on_each_member's_sign": {"agree": 6, "disagree": 0}, "on_each_pair's_order": {"agree": 14, "disagree": 0, "too_close_to_tell": 1}, "mean_difference": -1.08, "mean_absolute_difference_as_percent_of_the_mean_size": 8.3, "mean_absolute_difference_in_changes_between_members_as_percent_of_their_mean_size": 12.1}, "PBEsol against r²SCAN+rVV10": {"on_each_member's_sign": {"agree": 6, "disagree": 0}, "on_each_pair's_order": {"agree": 14, "disagree": 1}, "mean_difference": 1.5, "mean_absolute_difference_as_percent_of_the_mean_size": 11.6, "mean_absolute_difference_in_changes_between_members_as_percent_of_their_mean_size": 13.8}, "LDA against r²SCAN+rVV10": {"on_each_member's_sign": {"agree": 6, "disagree": 0}, "on_each_pair's_order": {"agree": 14, "disagree": 1}, "mean_difference": 4.08, "mean_absolute_difference_as_percent_of_the_mean_size": 31.5, "mean_absolute_difference_in_changes_between_members_as_percent_of_their_mean_size": 75.4}, "HSE06 against r²SCAN+rVV10": {"on_each_member's_sign": {"agree": 6, "disagree": 0}, "on_each_pair's_order": {"agree": 13, "disagree": 1, "too_close_to_tell": 1}, "mean_difference": -0.817, "mean_absolute_difference_as_percent_of_the_mean_size": 8.3, "mean_absolute_difference_in_changes_between_members_as_percent_of_their_mean_size": 23.0}}}, {"quantity": "the wurtzite phase's C33, in GPa", "methods_and_checks": ["DFT, for one domain at 0 K, from structures that the learned potential PET-MAD proposed. Each functional has its own relaxations. Against measurements, the stiffness of stress-free cells in r²SCAN+rVV10 had errors of −16 to +14% (19 values) in AlN and its alloys."], "members": [{"member": "n = 0 (Al48N48)", "r²SCAN+rVV10": 384.0, "r²SCAN": 384.0, "PBEsol": 354.0, "LDA": 371.0, "HSE06": 381.0}, {"member": "n = 1 (Al45Ca2TaN48)", "r²SCAN+rVV10": 339.0, "r²SCAN": 339.0, "PBEsol": 311.0, "LDA": 325.0, "HSE06": 336.0}, {"member": "n = 2 (Al42Ca4Ta2N48)", "r²SCAN+rVV10": 302.0, "r²SCAN": 302.0, "PBEsol": 276.0, "LDA": 287.0, "HSE06": 299.0}, {"member": "n = 4 (Al36Ca8Ta4N48)", "r²SCAN+rVV10": 250.0, "r²SCAN": 250.0, "PBEsol": 229.0, "LDA": 237.0, "HSE06": 247.0}, {"member": "n = 6 (Al30Ca12Ta6N48)", "r²SCAN+rVV10": 140.0, "r²SCAN": 134.0, "PBEsol": 128.0, "LDA": 147.0, "HSE06": 129.0}, {"member": "n = 8 (Al24Ca16Ta8N48)", "r²SCAN+rVV10": 136.0, "r²SCAN": 136.0, "PBEsol": 119.0, "LDA": 94.0, "HSE06": 131.0}], "agreement": {"margin": 1.5, "all methods": {"on_each_member's_sign": {"agree": 6, "disagree": 0}, "on_each_pair's_order": {"agree": 14, "disagree": 1}}, "r²SCAN against r²SCAN+rVV10": {"on_each_member's_sign": {"agree": 6, "disagree": 0}, "on_each_pair's_order": {"agree": 14, "disagree": 1}, "mean_difference": -1.0, "mean_absolute_difference_as_percent_of_the_mean_size": 0.4, "mean_absolute_difference_in_changes_between_members_as_percent_of_their_mean_size": 1.6}, "PBEsol against r²SCAN+rVV10": {"on_each_member's_sign": {"agree": 6, "disagree": 0}, "on_each_pair's_order": {"agree": 15, "disagree": 0}, "mean_difference": -22.3, "mean_absolute_difference_as_percent_of_the_mean_size": 8.6, "mean_absolute_difference_in_changes_between_members_as_percent_of_their_mean_size": 6.8}, "LDA against r²SCAN+rVV10": {"on_each_member's_sign": {"agree": 6, "disagree": 0}, "on_each_pair's_order": {"agree": 15, "disagree": 0}, "mean_difference": -15.0, "mean_absolute_difference_as_percent_of_the_mean_size": 6.7, "mean_absolute_difference_in_changes_between_members_as_percent_of_their_mean_size": 13.3}, "HSE06 against r²SCAN+rVV10": {"on_each_member's_sign": {"agree": 6, "disagree": 0}, "on_each_pair's_order": {"agree": 14, "disagree": 1}, "mean_difference": -4.67, "mean_absolute_difference_as_percent_of_the_mean_size": 1.8, "mean_absolute_difference_in_changes_between_members_as_percent_of_their_mean_size": 2.4}}}]}